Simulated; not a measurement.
{"formula": "Bi2(AsO5)(OH)", "space_group": "Cm", "property": "spin–orbit splittings at the band edges", "method": {"name": "r²SCAN with spin–orbit coupling", "program": "dft", "known_error": "In our tests on 11 semiconductors with no atom heavier than tellurium, r²SCAN's split-off energies were typically 5% under the measured ones (in Carrier and Wei, arXiv:cond-mat/0403409), while its gaps are usually too narrow, and its spin splittings have had only one test against measurement (Sakano et al., arXiv:1205.3005)."}, "notes": ["The bands, and so the gap, were made self-consistent with spin–orbit coupling, with no atom moved.", "Coordinates of k are in the reciprocal axes of the conventional cell.", "The remaining notes are on the crystal's structure and ground state.", "With spin–orbit coupling a gap in r²SCAN is usually too narrow, so it needn't be nearer the real one than the gap without."], "structure": {"cell": {"a": 7.686, "b": 7.456, "c": 5.688, "beta": 128.76}, "sites": [["Bi", "4b", 0, 0.2432, 0], ["H", "2a", 0.0125, 0, 0.5973], ["As", "2a", 0.4246, 0, 0.4011], ["O", "2a", 0.0944, 0, 0.813], ["O", "2a", 0.1499, 0, 0.3137], ["O", "2a", 0.6066, 0, 0.787], ["O", "2a", 0.5994, 0, 0.2958], ["O", "4b", 0.3675, 0.2335, 0.2944]], "relaxed_in": "r²SCAN", "starting_structure": "a calculated one from the Alexandria database"}, "values": {"r²SCAN_gap_without_the_coupling_eV": 2.75, "r²SCAN_gap_with_the_coupling_eV": 2.4, "valence_top_at": "near k = (0, 0.97, 0)", "conduction_bottom_at": "near k = (0.03, 0.01, −0.51)", "valence_spin_splitting_meV": 14, "valence_spin_splitting_coefficient_α_eV_Å": 0.29, "conduction_spin_splitting_meV": 37, "conduction_spin_splitting_coefficient_α_eV_Å": 0.61}, "ground_state": {"method": "r²SCAN", "program": "dft", "energy_above_hull_meV_per_atom": 57, "magnetic_order": "none"}, "notes_on_the_results": {"notes": ["Without the coupling, neither edge is a threefold level that lies clear of the other bands, so no split-off energy is given.", "Spins at the valence edge: the band's two branches lie 14 meV apart. The edge lies 0.023 Å⁻¹ from the zone-boundary point k = (0, 1, 0), where time reversal makes them meet, and 3.9 meV higher than the band there. Near that point they part by 2αk, with a linear coefficient α of 0.29 eV Å along [0 1 0], 0.18 along [2 0 −1], and next to nothing at right angles to both. The spins circle round the point at right angles to k, in Rashba's pattern. Their component along any one axis makes up at most 73% of their squared length, with each direction of k weighted by its splitting squared. Rashba's pattern makes up 91% of the spins' squared length, with the same weights.", "Spins at the conduction edge: the band's two branches lie 37 meV apart. The edge lies 0.031 Å⁻¹ from the zone-boundary point k = (0, 0, 0.5), where time reversal makes them meet, and 9.3 meV lower than the band there. Near that point they part by 2αk, with a linear coefficient α of 0.61 eV Å along [2 0 1], 0.37 along [0 1 0], and next to nothing at right angles to both. The spins circle round the point at right angles to k, in Rashba's pattern. Their component along any one axis makes up at most 73% of their squared length, with each direction of k weighted by its splitting squared. Rashba's pattern makes up 93% of the spins' squared length, with the same weights.", "The remaining notes are on the crystal's structure and ground state.", "Without spin–orbit coupling, a wide gap in r²SCAN of an oxide of Bi is typically within about 10% of the measured edge of absorption."]}, "run_times": {"this_property": ["r²SCAN+SOC single point with band energies (10 atoms, 75 k-points, with a search for the band edges over many further k-points): 38 s on 16 vCPUs (Intel Xeon)."]}}